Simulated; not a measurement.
{"formula": "Y7Rh2Se2", "space_group": "Imm2", "property": "orbital make-up of the electronic states", "method": {"name": "r²SCAN, with Löwdin's projections of the states", "program": "our DFT code", "known_error": "In our tests on 61 crystals, our DFT code and VASP agreed within 0.05 eV on a centre and 1 point on a share nine times in ten, but another choice of orbitals often changes a share by 10 to 60% of itself, and typically moves a centre by 0.1 eV, or by 0.3 for an early metal's d and 0.7 for a metal's p."}, "notes": ["Our DFT code projects the states on free atoms' orbitals, made orthogonal by Löwdin's method, and our own script averages over energy, so counts and shares are approximate.", "A shell's centre is the mean energy of the middle 80% of its filled states, over all its element's atoms, and its marks are the means around their 10% and 90% points. Its count includes its share of the bonds, so a formally empty shell has one too.", "Energies are from the Fermi level, and states are counted down to −12 eV, or −17 for Y 4d and Se 4p. A shell may have gaps between its marks, so its centre is a mean and needn't be a level. Weight in a distant band can pull a mark far out, and the centre too.", "Densities of states are of both spins, and are converged to about 5%, except beside narrow peaks and in dips. Those at the Fermi level are averaged over about 0.1 eV, so beside a steep edge they take in its tail.", "The rest of the states lies in shells that aren't named, such as most elements' outer s, or in no orbital, as between the atoms. Most metals' empty p shells aren't projected on, so their neighbours' counts and shares take in part of that weight.", "The d shell of Y is wide enough to take in part of the neighbours' states, so its weight in the filled states and at the Fermi level can be too high.", "These states are calculated without spin–orbit coupling, which would split Se 4p."], "values": {"filled_shells": {"Y 4d": {"electrons_per_atom": 2.0, "centre_eV": -1.89, "lower_mark_eV": -5.0, "upper_mark_eV": -0.2}, "Rh 4d": {"electrons_per_atom": 8.4, "centre_eV": -2.61, "lower_mark_eV": -3.1, "upper_mark_eV": -2.1}, "Se 4p": {"electrons_per_atom": 4.7, "centre_eV": -4.58, "lower_mark_eV": -5.4, "upper_mark_eV": -2.9}}, "states_at_the_fermi_level_per_eV_per_atom": 0.57, "mean_states_per_eV_per_atom_in_ranges_from_the_fermi_level": {"−1.5 to 0 eV": 0.62, "−0.3 to 0 eV": 0.73, "0 to 0.3 eV": 0.68, "0 to 1.5 eV": 0.85}, "shares_at_the_fermi_level_percent": {"Y 4d": 77, "Rh 4d": 7, "Se 4p": 1, "the rest": 15}, "states_at_the_fermi_level_per_eV_per_atom_of_its_element": {"Y 4d": 0.69, "Rh 4d": 0.21, "Se 4p": 0.031}}, "structure": {"cell": {"a": 3.895, "b": 15.289, "c": 9.289}, "sites": [["Y", "2a", 0, 0, 0], ["Y", "4d", 0, 0.1232, 0.404], ["Y", "4d", 0, 0.3169, 0.6152], ["Y", "4d", 0, 0.3612, 0.2512], ["Rh", "4d", 0, 0.2415, 0.9206], ["Se", "2a", 0, 0, 0.653], ["Se", "2b", 0, 0.5, 0.7516]], "relaxed_in": "r²SCAN", "starting_structure": "a calculated one, made by putting other elements into a structure from the Materials Project or the Crystallography Open Database and relaxing it with the learned potential PET-OMat"}, "ground_state": {"method": "r²SCAN", "program": "our DFT code", "energy_above_hull_meV_per_atom": 14, "magnetic_order": "none"}, "notes_on_the_results": {"notes": ["Within 1.5 eV of the Fermi level the density of states, per eV and atom and averaged over about 0.1 eV, is highest (1.08) at +1.25 eV. Within 1.5 eV of the Fermi level it is lowest (0.19) at −1.45 eV."]}, "run_times": {"this_property": ["Our DFT code, r²SCAN single point with density of states (11 atoms, 10×10×10 k-mesh, 18×18×18 k-mesh for the density of states): 4.5 min on 16 vCPUs (AMD EPYC)."]}}